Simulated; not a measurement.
{"formula": "Sc3NbO", "space_group": "Pm-3m", "property": "orbital make-up of the electronic states", "method": {"name": "r²SCAN, with Löwdin's projections of the states", "program": "our DFT code", "known_error": "In our tests on 61 crystals, our DFT code and VASP agreed within 0.05 eV on a centre and 1 point on a share nine times in ten, but another choice of orbitals often changes a share by 10 to 60% of itself, and typically moves a centre by 0.1 eV, or by 0.3 for an early metal's d and 0.7 for a metal's p."}, "notes": ["Our DFT code projects the states on free atoms' orbitals, made orthogonal by Löwdin's method, and our own script averages over energy, so counts and shares are approximate.", "A shell's centre is the mean energy of the middle 80% of its filled states, over all its element's atoms, and its marks are the means around their 10% and 90% points. Its count includes its share of the bonds, so a formally empty shell has one too.", "What a shell has below the lowest energy that is counted, as in the 2s bands of N, O and F, is left out, so its count can be short.", "Energies are from the Fermi level, and states are counted down to −12 eV. A shell may have gaps between its marks, so its centre is a mean and needn't be a level. Weight in a distant band can pull a mark far out, and the centre too.", "Densities of states are of both spins, and are converged to about 5%, except beside narrow peaks and in dips. Those at the Fermi level are averaged over about 0.1 eV, so beside a steep edge they take in its tail.", "The rest of the states lies in shells that aren't named, such as most elements' outer s, or in no orbital, as between the atoms. Most metals' empty p shells aren't projected on, so their neighbours' counts and shares take in part of that weight.", "The d shell of Sc is wide enough to take in part of the neighbours' states, so its weight in the filled states and at the Fermi level can be too high.", "The remaining notes are on the crystal's structure and ground state.", "r²SCAN can give a metal moments that are too large, or that the real one lacks, and can choose the wrong order."], "structure": {"cell": {"a": 4.429}, "sites": [["Sc", "3c", 0, 0.5, 0.5], ["Nb", "1a", 0, 0, 0], ["O", "1b", 0.5, 0.5, 0.5]], "relaxed_in": "r²SCAN", "starting_structure": "a calculated one from the Alexandria database"}, "values": {"filled_shells": {"Sc 3d": {"electrons_per_atom": 1.8, "centre_eV": -1.45, "lower_mark_eV": -5.6, "upper_mark_eV": -0.2}, "Nb 4d": {"electrons_per_atom": 4.5, "centre_eV": -0.89, "lower_mark_eV": -1.8, "upper_mark_eV": -0.2}, "O 2p": {"electrons_per_atom": 5.0, "centre_eV": -6.19, "lower_mark_eV": -6.8, "upper_mark_eV": -5.2}}, "states_at_the_fermi_level_per_eV_per_atom": 0.88, "mean_states_per_eV_per_atom_in_ranges_from_the_fermi_level": {"−1.5 to 0 eV": 1.07, "−0.3 to 0 eV": 1.2, "0 to 0.3 eV": 0.83, "0 to 1.5 eV": 0.69}, "shares_at_the_fermi_level_percent": {"Sc 3d": 46, "Nb 4d": 38, "O 2p": 1, "the rest": 16}, "states_at_the_fermi_level_per_eV_per_atom_of_its_element": {"Sc 3d": 0.67, "Nb 4d": 1.68, "O 2p": 0.029}}, "ground_state": {"method": "r²SCAN", "program": "our DFT code", "energy_above_hull_meV_per_atom": 127, "magnetic_order": "ferromagnetic"}, "notes_on_the_results": {"notes": ["Within 1.5 eV of the Fermi level the density of states, per eV and atom and averaged over about 0.1 eV, is highest (1.33) at −0.25 eV. It stays above half of that from −1.68 to +0.33 eV, which reaches beyond those 1.5 eV. Within 1.5 eV of the Fermi level it is lowest (0.51) at +0.50 eV."]}, "run_times": {"this_property": ["Our DFT code, r²SCAN single point with density of states, 2 runs (5 atoms, 15×15×15 k-mesh for the density of states, spin-polarised): 22 s (8×8×8 k-mesh) and 48 s (12×12×12 k-mesh) on 4 vCPUs (AMD EPYC)."]}}